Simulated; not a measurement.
{"formula": "BiSe2", "space_group": "C2/m", "property": "phonon spectrum", "method": {"name": "harmonic phonons by finite displacements in r²SCAN+rVV10", "program": "The DFT code for the forces and phonopy 4.13 for the interpolation, with our own scripts for the force constants and sums", "known_error": "In our tests of r²SCAN on insulators without moments, the highest optical frequency at Γ, without any longitudinal shift, was typically 1.3% from the measured one (91 crystals) and the entropy at 298 K 1.2% (62), with nine in ten within about 6 and 4%, but one soft polar mode was 30% too low."}, "notes": ["The force constants are from frozen waves at 6 distinct wavevectors, on a superlattice that is at least 8 Å across. One 10.5 Å across wasn't run, since it might have passed our limits on one calculation's memory, time or number of runs.", "The LO–TO splitting is from Born charges and ε∞ found by perturbation theory with r²SCAN.", "The sums over the modes are given whether or not the crystal survives to each temperature, and leave out anharmonicity and thermal expansion.", "An instability between the calculated wavevectors could be missed, as could a weak one to a uniform strain.", "The Debye temperature is that of a Debye spectrum with the same mean frequency, and can lie far from the usual one, which rests on the sound waves.", "The dispersion's lines are in the reciprocal axes of the conventional cell, and run from Γ up to the wave that doubles the primitive cell. A point with * is interpolated, which is least sure for the lowest branches, and can make a real mode imaginary. At ζ = 0 the longitudinal modes have their shift for that direction. On a superlattice under 10 Å across, a low mode with * can be off by half or more, as one was in our test of HfVGe.", "Wavevectors q are in the reciprocal axes of the conventional cell.", "The vibrations are calculated without spin–orbit coupling, which can shift them with such heavy atoms.", "The remaining notes are on the crystal's structure and ground state.", "The ground state's two gaps alone don't show whether spin–orbit coupling has inverted the bands.", "Without spin–orbit coupling, the gap in r²SCAN+rVV10 of a compound of Pb, Bi or Po can be far wider than the real one, as it is in PbTe and Bi₂Te₃.", "With spin–orbit coupling a gap in r²SCAN+rVV10 is usually too narrow, unless the bands are inverted, so it needn't be nearer the real one than the gap without."], "caution": "Some of these results are doubtful; see the notes after them.", "structure": {"cell": {"a": 16.75, "b": 4.163, "c": 12.066, "beta": 127.47}, "sites": [["Bi", "4i", 0.1102, 0, 0.394], ["Bi", "4i", 0.1987, 0, 0.0944], ["Se", "4i", 0.1552, 0, 0.8367], ["Se", "4i", 0.2895, 0, 0.6558], ["Se", "4i", 0.4152, 0, 0.4567], ["Se", "4i", 0.4636, 0, 0.0592]], "relaxed_in": "r²SCAN+rVV10", "starting_structure": "a calculated one from the Materials Project"}, "values": {"has_imaginary_modes": false, "highest_frequency_cm-1": 266, "optical_frequencies_at_gamma_cm-1": [22, 31, 32, 36, 46, 51, 56, 58, 74, 75, 77, 81, 83, 100, 101, 115, 116, 121, 132, 133, 137, 138, 138, 141, 145, 156, 158, 177, 181, 188, 192, 258, 266], "frequencies_at_zone_boundary_cm-1": {"q = (0, 0, 1/2)": [13, 16, 22, 23, 32, 32, 35, 37, 55, 56, 61, 71, 76, 77, 82, 90, 93, 100, 116, 121, 124, 132, 133, 138, 138, 138, 142, 148, 157, 158, 182, 183, 190, 193, 258, 265], "q = (1, 0, 0)": [14, 22, 30, 33, 33, 37, 40, 40, 55, 59, 67, 72, 72, 87, 90, 91, 96, 100, 114, 123, 125, 125, 129, 137, 140, 144, 145, 148, 155, 157, 183, 187, 187, 190, 256, 264], "q = (1, 0, 1/2)": [16, 20, 30, 30, 37, 38, 42, 47, 50, 54, 69, 70, 73, 86, 89, 92, 96, 101, 114, 122, 123, 126, 129, 137, 143, 144, 146, 147, 163, 166, 180, 182, 188, 189, 256, 264], "q = (1/2, 1/2, 1/2)": [34, 35, 36, 38, 49, 50, 54, 56, 61, 64, 72, 72, 74, 78, 93, 100, 105, 113, 114, 123, 126, 127, 129, 132, 136, 137, 141, 143, 149, 154, 180, 181, 184, 185, 256, 263], "q = (1/2, 1/2, 0)": [34, 35, 37, 38, 50, 51, 53, 54, 59, 62, 71, 73, 74, 80, 92, 100, 101, 113, 113, 124, 124, 129, 130, 130, 136, 138, 138, 143, 149, 154, 179, 181, 185, 185, 256, 263]}, "dispersion_cm-1": {"(ζ, 0, 0)": {"ζ = 0": [0, 0, 0, 22, 32, 32, 36, 46, 54, 56, 58, 74, 75, 77, 81, 84, 100, 101, 116, 121, 129, 133, 133, 137, 138, 139, 141, 156, 158, 160, 181, 182, 188, 192, 258, 266], "ζ = 1/2*": [11, 19, 21, 34, 36, 39, 39, 40, 49, 54, 64, 73, 79, 82, 85, 85, 94, 103, 115, 120, 126, 130, 134, 135, 139, 140, 144, 153, 156, 159, 181, 186, 186, 192, 257, 265], "ζ = 1": [14, 22, 30, 33, 33, 37, 40, 40, 55, 59, 67, 72, 72, 87, 90, 91, 96, 100, 114, 123, 125, 125, 129, 137, 140, 144, 145, 148, 155, 157, 183, 187, 187, 190, 256, 264]}, "(0, ζ, 0)": {"ζ = 0": [0, 0, 0, 22, 31, 32, 36, 46, 51, 56, 73, 74, 75, 81, 83, 100, 101, 114, 115, 120, 132, 133, 137, 138, 138, 141, 145, 151, 156, 158, 177, 181, 188, 191, 258, 266], "ζ = 1/2*": [33, 35, 36, 39, 49, 52, 53, 54, 64, 66, 68, 71, 74, 74, 92, 101, 102, 113, 117, 122, 125, 127, 129, 130, 135, 136, 142, 143, 149, 155, 180, 182, 184, 184, 256, 263], "ζ = 1": [14, 22, 30, 33, 33, 37, 40, 40, 55, 59, 67, 72, 72, 87, 90, 91, 96, 100, 114, 123, 125, 125, 129, 137, 140, 144, 145, 148, 155, 157, 183, 187, 187, 190, 256, 264]}, "(0, 0, ζ)": {"ζ = 0": [0, 0, 0, 22, 32, 33, 36, 46, 51, 56, 58, 74, 76, 77, 81, 84, 100, 101, 116, 117, 121, 133, 137, 137, 138, 140, 141, 150, 156, 158, 181, 188, 189, 191, 258, 266], "ζ = 1/4*": [8, 13, 18, 20, 30, 32, 36, 44, 51, 57, 59, 72, 76, 77, 82, 86, 97, 101, 116, 120, 121, 133, 135, 137, 138, 139, 141, 149, 157, 158, 181, 185, 190, 192, 258, 266], "ζ = 1/2": [13, 16, 22, 23, 32, 32, 35, 37, 55, 56, 61, 71, 76, 77, 82, 90, 93, 100, 116, 121, 124, 132, 133, 138, 138, 138, 142, 148, 157, 158, 182, 183, 190, 193, 258, 265]}}, "density_of_states": {"bin_width_cm-1": 20, "percent_of_modes": [1, 10, 13, 13, 7, 11, 19, 10, 2, 10, 0, 0, 3, 3]}, "mean_frequency_cm-1": 112, "mean_frequency_by_element_cm-1": {"Bi": 72, "Se": 132}, "debye_temperature_of_the_mean_frequency_K": 215, "widest_gap_cm-1": 63, "branch_groups": [{"branches": 30, "range_cm-1": [0, 167], "kinetic_energy_percent": {"Se": 63, "Bi": 37}}, {"branches": 4, "range_cm-1": [177, 193], "kinetic_energy_percent": {"Se": 81, "Bi": 19}}, {"branches": 2, "range_cm-1": [256, 266], "kinetic_energy_percent": {"Se": 100}}], "zero_point_energy_meV_per_atom": 20.8, "vibrational_free_energy_meV_per_atom": {"50 K": 19, "100 K": 12, "200 K": -18, "298 K": -59, "600 K": -229, "1000 K": -514}, "vibrational_entropy_J_per_K_mol_atoms": {"50 K": 8.8, "100 K": 20.1, "200 K": 35.2, "298 K": 44.7, "600 K": 61.9, "1000 K": 74.6}, "isochoric_heat_capacity_J_per_K_mol_atoms": {"50 K": 12.5, "100 K": 19.7, "200 K": 23.4, "298 K": 24.2, "600 K": 24.8, "1000 K": 24.9}, "isochoric_specific_heat_at_298_K_J_per_g_K": 0.198, "mean_on_site_force_constant_N_per_m": {"Bi": 87, "Se": 95}, "rms_displacement_along_one_axis_at_298_K_Å": {"Bi": 0.13, "Se": 0.117}, "rms_displacement_along_one_axis_at_0_K_Å": {"Bi": 0.039, "Se": 0.046}, "rms_displacement_by_axis_at_298_K_Å": {"Bi": {"a": 0.123, "b": 0.13, "c": 0.131}, "Se": {"a": 0.109, "b": 0.125, "c": 0.116}}}, "ground_state": {"method": "r²SCAN+rVV10", "program": "dft", "energy_above_hull_meV_per_atom": 15, "magnetic_order": "none"}, "notes_on_the_results": {"notes": ["The optical frequencies at Γ are without the shift of the longitudinal modes, which takes none above the highest.", "The zone's boundary is listed only where a wave doubles the cell. The softest mode there has 64% of its kinetic energy on Bi and 36% on Se, and moves the atoms mostly along b. Bi moves furthest.", "The displacements are rough, since they rest on long waves that slide layers, chains or molecules past one another."]}, "run_times": {"this_property": ["r²SCAN+rVV10 single point, 97 runs: from 10 s (12 atoms, 96 k-points) to 48 s (24 atoms, 48 k-points) on 16 vCPUs, summing to 55 min.", "r²SCAN DFPT permittivity and Born charges with their ground state (12 atoms, 81 k-points, 375-point k-mesh for the density and further k-points of its own for the field's response): 4.4 min on 16 vCPUs (AMD EPYC).", "phonopy, phonon spectrum and thermal properties from given force constants (12 atoms): 4 s on 4 vCPUs (AMD EPYC).", "phonopy, phonon density of states from given force constants (12 atoms): 2 s on 4 vCPUs (AMD EPYC).", "phonopy, phonon dispersion from given force constants (12 atoms): 2 s on 4 vCPUs (AMD EPYC).", "Together these used 16 vCPU-hours."]}}